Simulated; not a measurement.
{"material": "amorphous SiO₂/largely crystalline HfO₂ with an oxide layer of 75% Sn and 25% Al", "family": "dipole layers between amorphous silica and largely crystalline hafnia", "design": {"dopant": "Sn", "codopant": "Al", "share": 25}, "added_cations_1e14_per_cm2": {"Al": 1.81, "Sn": 5.44}, "method": "Learned potentials made this structure. NEP89 quenched the two films, and PET-MAD relaxed them, and then, with every mass set to 25 u, melted the middle of the stack at 5000 K, held it at 3200 K for 4.5 ps, cooled it to 1400 K in 9 ps and then to 100 K, and relaxed it. r²SCAN at 500 eV (PAW, Γ point, dipole correction) then relaxed it for up to 12 steps, towards 0.12 eV/Å. Atoms tagged 0 stayed where the potentials put them, and those tagged 2 moved as one body. The undoped stacks' and crystalline oxides' values were calculated beforehand in the DFT code, with the same PAW files. A threshold shift is the vacuum step of a blank, which is the same stack with a layer of HfO₂, less this stack's.", "check_against_measurements": "This method missed its check: for six elements, differences between mean shifts were 0.32 V off, where 0.25 was allowed and predicting no change gives 0.44. That supports a large change's direction, and not its size. The other quantities are unchecked. Measured with Al alone, in other stacks: +40 mV for each 10¹⁴/cm² (Suarez-Segovia et al., IEEE Electron Device Letters), and +0.12 V for 0.56 nm of its oxide (Zheng et al., IEEE Transactions on Electron Devices, 2022). No measured shift was compared for Sn.", "limits": "There is no silicon channel, gate metal or fixed charge, and the layer was put at the interface by hand. The potentials have no explicit long-range electrostatics. PET-MAD's energies favour large dipoles more than r²SCAN's do, so it probably exaggerates differences between layers. The slab's free faces can set its gap. The melt's height is fixed by an assumed volume for each oxide, which the added thickness mostly repeats.", "note": "This is one small glass. Its step scatters from glass to glass by 0.6 to 1.2 V, depending on the layer, so only the mean of many is a prediction. A state's shares are as the DFT code divides it among the atoms, and another division would give other shares.", "zero_of_the_shifts": "The blank only adds HfO₂ to HfO₂, which should shift nothing, yet its vacuum step lies 0.26 ± 0.05 V from that of the stack with no layer, for an unknown cause. So the zero of these shifts is unsure by about that much, and those from the blank were mostly more negative than the measured ones.", "threshold_shift_of_all_cells_V": {"mean": 0.015, "standard_error": 0.067, "cells": 117, "mean_from_the_stack_with_no_layer": 0.282}, "r2SCAN": {"vacuum_step_hafnia_less_silica_eV": -2.187, "slab_gap_eV": 3.112, "highest_filled_state_shares": {"Si": 0.0, "O": 0.95, "Hf": 0.05, "Sn": 0.0, "Al": 0.0}, "lowest_empty_state_shares": {"Si": 0.03, "O": 0.58, "Hf": 0.06, "Sn": 0.33, "Al": 0.01}, "threshold_shift_V": -0.117, "largest_force_left_eV_per_angstrom": 0.104, "dopants": {"Al": {"effective_coordination_number": 4.38, "oxygen_bond_angstrom": 1.823, "share_of_its_oxygens_on_Si": 0.22, "share_of_its_oxygens_on_Hf": 0.89}, "Sn": {"effective_coordination_number": 4.89, "oxygen_bond_angstrom": 2.04, "share_of_its_oxygens_on_Si": 0.46, "share_of_its_oxygens_on_Hf": 0.54}}, "Si_O_Si_bridges": 39, "oxygens_on_one_Si": 18, "O_O_bonds": 0}, "structure_from_the_learned_potentials": {"cell_angstrom": [10.5, 10.5, 29.0], "elements": "Si O Si Si Si O O Si O O Si O O O O O Si O Si O O O O Si O Si Si O O O O Si O O O Si Si Si O O O Si Si Si Si O Si O O O O O O Si O O Si O O O O O O O O O Si O O Si O O Hf Hf O O O O Hf O Hf O O O O O O O Hf O O O O Hf Hf O O O Hf Hf O O Hf Hf O O O Hf O O O O O O O Hf Hf O Hf O O O O O O O O Hf O Hf O Hf Hf O O Hf O Hf O Hf O Hf Hf O Sn Sn O O O O O O O O O O O O Sn Sn Sn Al O O Sn O Al", "tags": "00010100000110000111010101100011010000111011011010101100001101001110101121222121112211121121222212212221221122112221221111221112121121122122111111111111111111111111111", "positions_angstrom": [[4.517, 4.554, 6.089], [3.075, 4.313, 6.783], [4.161, 9.939, 6.106], [10.182, 9.633, 14.483], [8.043, 7.101, 6.172], [4.275, 0.404, 10.108], [4.951, 3.144, 5.433], [3.866, 0.668, 8.587], [1.1, 3.578, 8.449], [8.564, 9.489, 8.538], [5.426, 1.963, 6.45], [9.375, 10.37, 10.784], [0.412, 0.211, 15.438], [9.339, 2.092, 8.178], [1.422, 2.11, 6.342], [8.844, 5.83, 5.576], [1.598, 0.598, 6.923], [6.737, 9.914, 10.216], [1.787, 2.363, 12.55], [8.486, 1.988, 12.025], [9.036, 8.365, 6.234], [5.931, 6.524, 12.237], [6.899, 2.22, 7.015], [1.569, 7.502, 14.052], [2.257, 0.732, 8.401], [5.05, 6.765, 10.894], [8.261, 9.392, 10.131], [7.51, 6.721, 7.67], [4.508, 1.939, 7.804], [8.569, 0.456, 6.281], [3.135, 7.531, 13.709], [2.302, 7.308, 16.936], [5.689, 4.797, 7.196], [5.613, 5.696, 15.08], [2.621, 10.382, 5.887], [6.006, 6.187, 7.968], [9.541, 4.578, 6.291], [8.461, 1.982, 6.796], [4.705, 8.362, 10.856], [5.813, 6.253, 9.558], [8.335, 7.982, 11.002], [9.264, 9.726, 7.07], [2.229, 3.108, 15.532], [3.695, 4.204, 11.555], [1.624, 3.633, 6.896], [0.569, 1.438, 12.054], [9.577, 0.802, 12.069], [5.227, 0.574, 5.635], [0.67, 8.735, 13.539], [0.638, 4.596, 6.032], [3.053, 1.454, 12.91], [5.017, 7.252, 7.248], [9.276, 10.456, 13.417], [5.279, 9.903, 10.914], [9.304, 4.631, 7.925], [4.519, 5.859, 5.098], [5.155, 7.275, 5.621], [0.322, 10.137, 7.115], [10.144, 4.135, 12.426], [6.038, 2.555, 14.308], [6.736, 7.377, 5.237], [8.178, 0.583, 16.34], [4.384, 8.617, 5.2], [4.37, 9.854, 7.746], [1.315, 7.519, 15.678], [9.302, 3.667, 10.218], [8.819, 3.555, 11.752], [8.979, 3.137, 5.774], [4.003, 4.259, 13.17], [10.008, 3.449, 8.81], [2.205, 3.524, 11.472], [7.524, 4.335, 12.368], [3.751, 2.922, 22.382], [2.116, 5.591, 19.99], [8.994, 1.511, 21.896], [3.753, 1.55, 23.856], [2.004, 4.04, 22.079], [5.859, 2.54, 17.699], [0.252, 2.925, 22.377], [8.657, 5.585, 18.236], [5.41, 1.751, 19.659], [2.245, 8.758, 17.665], [5.499, 1.511, 21.896], [3.749, 6.809, 23.827], [2.031, 10.293, 19.618], [0.008, 5.359, 19.865], [7.278, 2.664, 20.005], [2.006, 9.296, 22.068], [5.361, 6.815, 19.749], [0.224, 2.492, 20.325], [7.251, 4.37, 23.9], [5.56, 10.369, 19.532], [3.748, 4.367, 23.902], [0.254, 8.18, 22.348], [5.499, 5.518, 23.465], [9.0, 4.037, 22.085], [3.802, 8.131, 20.262], [3.757, 9.606, 23.886], [9.004, 0.255, 23.473], [3.891, 9.521, 18.77], [5.499, 4.037, 22.09], [0.253, 4.37, 23.894], [7.254, 8.176, 22.352], [3.752, 5.761, 14.422], [0.25, 6.81, 23.82], [5.497, 6.765, 21.874], [5.024, 7.955, 18.1], [9.164, 6.942, 19.718], [5.508, 9.294, 22.07], [2.003, 6.769, 21.869], [0.91, 2.974, 16.527], [7.669, 4.852, 16.142], [7.248, 1.552, 23.857], [0.256, 9.607, 23.886], [0.253, 1.551, 23.847], [9.107, 1.569, 19.661], [3.755, 8.177, 22.349], [7.248, 6.81, 23.828], [8.814, 6.842, 16.322], [5.355, 10.447, 16.26], [4.01, 5.379, 20.064], [1.409, 3.044, 14.063], [8.995, 6.766, 21.87], [7.258, 9.606, 23.891], [8.526, 6.165, 14.13], [3.733, 2.601, 20.333], [3.726, 1.145, 18.239], [2.003, 5.518, 23.458], [1.739, 6.262, 18.065], [7.249, 2.923, 22.383], [3.745, 6.867, 16.319], [0.348, 9.49, 18.685], [9.001, 5.517, 23.46], [0.26, 8.123, 20.228], [9.68, 7.899, 17.886], [5.506, 0.255, 23.474], [2.007, 1.513, 21.894], [0.142, 4.499, 17.956], [9.004, 9.295, 22.068], [2.007, 0.256, 23.472], [9.11, 10.166, 19.51], [2.026, 1.809, 19.574], [7.041, 9.623, 15.634], [7.267, 7.518, 20.164], [7.227, 4.042, 17.894], [7.607, 7.412, 12.769], [1.846, 3.827, 18.893], [10.311, 5.407, 16.157], [1.174, 5.996, 13.604], [2.665, 4.639, 15.665], [5.458, 0.115, 12.354], [5.901, 5.554, 18.128], [9.173, 8.638, 15.307], [6.898, 8.873, 13.829], [3.77, 5.729, 10.992], [4.83, 3.124, 11.116], [0.224, 1.038, 18.17], [9.051, 2.985, 17.941], [4.95, 1.96, 12.756], [7.097, 4.248, 14.342], [10.366, 4.648, 14.266], [4.677, 1.487, 16.72], [6.971, 7.715, 16.439], [3.433, 2.107, 15.698], [9.8, 1.686, 16.253], [9.108, 3.112, 14.841], [5.5, 6.717, 16.762]]}, "structure_after_r2SCAN": {"cell_angstrom": [10.5, 10.5, 29.0], "elements": "Si O Si Si Si O O Si O O Si O O O O O Si O Si O O O O Si O Si Si O O O O Si O O O Si Si Si O O O Si Si Si Si O Si O O O O O O Si O O Si O O O O O O O O O Si O O Si O O Hf Hf O O O O Hf O Hf O O O O O O O Hf O O O O Hf Hf O O O Hf Hf O O Hf Hf O O O Hf O O O O O O O Hf Hf O Hf O O O O O O O O Hf O Hf O Hf Hf O O Hf O Hf O Hf O Hf Hf O Sn Sn O O O O O O O O O O O O Sn Sn Sn Al O O Sn O Al", "tags": "00010100000110000111010101100011010000111011011010101100001101001110101121222121112211121121222212212221221122112221221111221112121121122122111111111111111111111111111", "positions_angstrom": [[4.517, 4.554, 6.089], [3.075, 4.313, 6.783], [4.161, 9.939, 6.106], [10.587, 9.83, 14.42], [8.043, 7.101, 6.172], [4.318, 0.458, 10.11], [4.951, 3.144, 5.433], [3.866, 0.668, 8.587], [1.1, 3.578, 8.449], [8.564, 9.489, 8.538], [5.426, 1.963, 6.45], [9.496, 10.533, 10.741], [0.81, 0.464, 15.314], [9.339, 2.092, 8.178], [1.422, 2.11, 6.342], [8.844, 5.83, 5.576], [1.598, 0.598, 6.923], [6.854, 10.145, 10.223], [2.035, 2.473, 12.515], [8.708, 2.112, 12.146], [9.036, 8.365, 6.234], [6.068, 6.65, 12.311], [6.899, 2.22, 7.015], [1.961, 7.693, 13.936], [2.257, 0.732, 8.401], [5.21, 6.892, 10.925], [8.346, 9.543, 10.14], [7.51, 6.721, 7.67], [4.508, 1.939, 7.804], [8.569, 0.456, 6.281], [3.524, 7.676, 13.569], [2.804, 7.512, 16.805], [5.689, 4.797, 7.196], [6.1, 5.829, 15.047], [2.621, 10.382, 5.887], [6.006, 6.187, 7.968], [9.541, 4.578, 6.291], [8.461, 1.982, 6.796], [4.921, 8.49, 10.88], [5.88, 6.304, 9.574], [8.401, 8.153, 11.038], [9.264, 9.726, 7.07], [2.652, 3.37, 15.416], [3.944, 4.3, 11.549], [1.624, 3.633, 6.896], [0.791, 1.57, 12.025], [9.794, 0.924, 12.042], [5.227, 0.574, 5.635], [1.12, 8.992, 13.486], [0.638, 4.596, 6.032], [3.298, 1.578, 12.909], [5.017, 7.252, 7.248], [9.57, 10.544, 13.378], [5.406, 10.064, 10.929], [9.304, 4.631, 7.925], [4.519, 5.859, 5.098], [5.155, 7.275, 5.621], [0.322, 10.137, 7.115], [10.378, 4.287, 12.348], [6.346, 2.65, 14.381], [6.736, 7.377, 5.237], [8.62, 0.8, 16.316], [4.384, 8.617, 5.2], [4.37, 9.854, 7.746], [1.786, 7.692, 15.574], [9.347, 3.686, 10.228], [9.015, 3.667, 11.793], [8.979, 3.137, 5.774], [4.295, 4.32, 13.167], [10.008, 3.449, 8.81], [2.462, 3.623, 11.436], [7.754, 4.468, 12.458], [4.328, 3.168, 22.31], [2.653, 5.858, 19.91], [9.571, 1.757, 21.825], [4.33, 1.796, 23.785], [2.581, 4.286, 22.008], [6.381, 2.778, 17.604], [0.829, 3.172, 22.306], [9.194, 5.804, 18.208], [5.95, 1.976, 19.55], [2.773, 8.962, 17.54], [6.076, 1.758, 21.824], [4.326, 7.056, 23.756], [2.588, 10.538, 19.499], [0.569, 5.589, 19.807], [7.826, 2.953, 19.88], [2.583, 9.543, 21.996], [5.904, 7.075, 19.684], [0.792, 2.712, 20.247], [7.828, 4.616, 23.829], [6.087, 10.598, 19.435], [4.325, 4.614, 23.83], [0.832, 8.426, 22.276], [6.076, 5.764, 23.394], [9.577, 4.283, 22.014], [4.374, 8.42, 20.182], [4.334, 9.852, 23.814], [9.581, 0.501, 23.402], [4.429, 9.762, 18.63], [6.076, 4.284, 22.018], [0.83, 4.616, 23.823], [7.831, 8.423, 22.281], [4.292, 5.984, 14.271], [0.828, 7.056, 23.748], [6.074, 7.011, 21.802], [5.503, 8.141, 18.0], [9.724, 7.179, 19.654], [6.086, 9.541, 21.999], [2.581, 7.016, 21.798], [1.385, 3.203, 16.473], [8.123, 5.035, 16.17], [7.826, 1.798, 23.786], [0.833, 9.854, 23.814], [0.83, 1.797, 23.776], [9.684, 1.789, 19.583], [4.332, 8.424, 22.278], [7.826, 7.056, 23.757], [9.288, 7.039, 16.28], [5.789, 10.652, 16.275], [4.54, 5.66, 20.035], [1.724, 3.254, 14.002], [9.572, 7.012, 21.799], [7.835, 9.853, 23.82], [8.905, 6.361, 14.1], [4.306, 2.842, 20.262], [4.261, 1.424, 18.152], [2.58, 5.764, 23.387], [2.257, 6.468, 17.947], [7.826, 3.17, 22.311], [4.249, 7.074, 16.177], [0.902, 9.707, 18.606], [9.578, 5.764, 23.389], [0.854, 8.338, 20.15], [10.214, 8.119, 17.825], [6.083, 0.502, 23.403], [2.584, 1.76, 21.823], [0.703, 4.737, 17.875], [9.581, 9.541, 21.997], [2.584, 0.502, 23.4], [9.699, 10.383, 19.495], [2.608, 2.063, 19.502], [7.474, 9.815, 15.636], [7.825, 7.752, 20.088], [7.763, 4.252, 17.947], [7.801, 7.516, 12.812], [2.41, 4.07, 18.823], [10.762, 5.592, 16.061], [1.397, 6.277, 13.414], [3.077, 4.911, 15.477], [5.62, 0.27, 12.37], [6.418, 5.764, 18.113], [9.617, 8.832, 15.279], [7.177, 9.016, 13.868], [3.933, 5.86, 11.088], [5.097, 3.238, 11.111], [0.72, 1.244, 18.072], [9.591, 3.209, 17.88], [5.199, 2.134, 12.811], [7.514, 4.292, 14.439], [10.714, 4.886, 14.146], [5.178, 1.771, 16.596], [7.446, 7.891, 16.409], [3.865, 2.373, 15.618], [10.248, 1.91, 16.211], [9.489, 3.307, 14.801], [5.981, 6.875, 16.706]]}, "run_times": ["melt and quench of 2 cells with the learned potential PET-MAD, 64 runs (167 atoms): 3,048 to 6,376 s each on 4 vCPUs (AMD EPYC, Intel Xeon).", "r²SCAN relaxation, 128 runs (167 atoms): 121 to 1,069 s each on 16 vCPUs (AMD EPYC, Intel Xeon).", "HSE06 single point, 2 runs (167 atoms): 649 to 962 s each on 16 vCPUs (Intel Xeon)."]}